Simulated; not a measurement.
{"formula": "Bi3Zn2Ta3O14", "space_group": "R-3m", "property": "large polarons", "method": {"name": "r²SCAN, by Fröhlich's model and Feynman's solution of it, from the band masses, the Born charges and the vibrations at Γ", "program": "dft", "known_error": "In our tests on six simple semiconductors and halides, the electrons' coupling lay within 20% of the value that follows from measurements in five (listed by Devreese, arXiv:cond-mat/0004497) and was half of it in CuCl (whose measured phonon we took from memory), and holes, edges of d or f bands and compounds of Pb, Bi or Po weren't tested."}, "notes": ["The values leave out spin–orbit coupling.", "The remaining notes are on the crystal's structure and ground state.", "With spin–orbit coupling a gap in r²SCAN is usually too narrow, so it needn't be nearer the real one than the gap without."], "caution": "Some of these results are doubtful; see the notes after them.", "values": {"electron_frohlich_coupling": null, "electron_polaron_binding_meV": null, "electron_polaron_mass_m_e": null, "hole_frohlich_coupling": null, "hole_polaron_binding_meV": null, "hole_polaron_mass_m_e": null, "mean_longitudinal_polar_phonon_meV": null}, "structure": {"cell": {"a": 7.488, "c": 17.458}, "sites": [["Bi", "9d", 0.5, 0, 0.5], ["Zn", "3a", 0, 0, 0], ["Zn", "3b", 0, 0, 0.5], ["Ta", "9e", 0.5, 0, 0], ["O", "6c", 0, 0, 0.1066], ["O", "18h", 0.1275, 0.8725, 0.6837], ["O", "18h", 0.1476, 0.8524, 0.4451]], "relaxed_in": "r²SCAN", "starting_structure": "a calculated one from the Materials Project"}, "ground_state": {"method": "r²SCAN", "program": "dft", "energy_above_hull_meV_per_atom": 64, "magnetic_order": "none"}, "notes_on_the_results": {"notes": ["A vibration at Γ is imaginary, at 131i cm⁻¹, so the crystal would distort. That vibration's kinetic energy is 59% O, 29% Bi and 10% Ta. The model can't be solved with that vibration. ε∞, which doesn't depend on the vibrations, is 5.93.", "The remaining notes are on the crystal's structure and ground state.", "Without spin–orbit coupling, a wide gap in r²SCAN of an oxide of Bi is typically within about 10% of the measured edge of absorption."]}, "run_times": {"this_property": ["r²SCAN DFPT Γ-point phonons, permittivity and Born charges with their ground state (22 atoms, 4×4×4 k-mesh, further k-points of its own for the field's response): 1.7 min on 16 vCPUs (Intel Xeon).", "r²SCAN single point with band energies (22 atoms, 50 k-points, bands at 56 k-points): 9 s on 16 vCPUs (AMD EPYC).", "Together these used 29 vCPU-minutes."]}}